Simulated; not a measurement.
{"formula": "Li2YAcTe4", "space_group": "P2/m", "property": "effective masses", "method": {"name": "r²SCAN+rVV10 without spin–orbit coupling or phonons, as the bare bands' conductivity masses, averaged over each edge's carriers at 300 K", "program": "The DFT code and BoltzTraP2 26.3.1", "known_error": "In our tests against HSE06 with spin–orbit coupling, r²SCAN's mean masses were 8% off for the electrons of 12 semiconductors and 13% off for the holes of nine, which were mostly too light."}, "notes": ["A carrier's mass is the harmonic mean over directions.", "The distance to the next band is the least at one k-point, among the states within 0.1 eV of the edge.", "Spin–orbit coupling on its heavy atoms can change the masses markedly.", "Coordinates of k are in the reciprocal axes of the conventional cell.", "The remaining notes are on the crystal's structure and ground state.", "The gap in r²SCAN+rVV10 is typically 20 to 30% too narrow, by our tests.", "With spin–orbit coupling a gap in r²SCAN+rVV10 is usually too narrow, so it needn't be nearer the real one than the gap without."], "structure": {"cell": {"a": 7.536, "b": 4.493, "c": 7.816, "beta": 110.1}, "sites": [["Li", "1a", 0, 0, 0], ["Li", "1f", 0, 0.5, 0.5], ["Y", "1e", 0.5, 0.5, 0], ["Ac", "1g", 0.5, 0, 0.5], ["Te", "2m", 0.2423, 0, 0.7635], ["Te", "2n", 0.2332, 0.5, 0.2266]], "relaxed_in": "r²SCAN+rVV10", "starting_structure": "a calculated one from the Alexandria database"}, "values": {"electron_mass_mₑ": 0.45, "electron_masses_by_direction_mₑ": {"along c": 0.38, "along b": 0.44, "normal to the bc plane": 0.58}, "electron_density_of_states_mass_mₑ": 0.6, "effective_density_of_conduction_states_at_300_K_per_cm3": 1.2e+19, "conduction_bottom_at": "zone-boundary point k = (0.5, 0.5, −0.5)", "distance_to_the_next_conduction_band_eV": 0.1, "hole_mass_mₑ": 0.63, "hole_masses_by_direction_mₑ": {"at 2° from the normal to the bc plane": 0.29, "at 2° from c": 1.4, "along b": 1.7}, "hole_density_of_states_mass_mₑ": 1.3, "effective_density_of_valence_states_at_300_K_per_cm3": 3.5e+19, "valence_top_at": "Γ", "distance_to_the_next_valence_band_eV": 0.11}, "ground_state": {"method": "r²SCAN+rVV10", "program": "dft", "energy_above_hull_meV_per_atom": 48, "magnetic_order": "none"}, "run_times": {"this_property": ["r²SCAN+rVV10 single point with band energies, 6 runs (8 atoms, 36 k-points): from 7 s (bands at 76 k-points) to 25 s (bands at 320 k-points) on 16 vCPUs, summing to 1.9 min.", "BoltzTraP2, band interpolation and Boltzmann transport (8 atoms, 5 bands, 659 irreducible k-points): 24 s on 4 vCPUs (AMD EPYC).", "Together these used 33 vCPU-minutes."]}}